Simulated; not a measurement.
{"formula": "Na2Co3Cl8", "space_group": "R-3m", "property": "Bader charges", "method": {"name": "r²SCAN+U (U = 2.3 eV on Co), with Bader's analysis of the density", "program": "our DFT code", "known_error": "In our tests on over 100 crystals, our DFT code's and VASP's mean charges of an element differed by 0.01 e in the median, and by about 0.3 e at most, in perchlorates, where our DFT code's match a calculation with all the electrons."}, "notes": ["Sites are numbered by element in the order of the structure's list, and are given only where an element's atoms differ by 0.05 e or more.", "A Bader charge is not an oxidation state: in a salt it's usually smaller, and in an alloy it also counts how the atoms share the space.", "Our own script averages the atoms' charges, and gives any maximum of the density on a bond between two like atoms of a non-metal or metalloid to those atoms.", "The remaining notes are on the crystal's structure and ground state.", "In our tests on five chlorides and bromides, the gap in r²SCAN with a U was up to 1.5 eV too narrow.", "r²SCAN+U can choose the wrong magnetic order, or give one to a crystal that really has none."], "structure": {"cell": {"a": 7.257, "c": 19.284}, "sites": [["Na", "6c", 0, 0, 0.3411], ["Co", "9d", 0.5, 0, 0.5], ["Cl", "6c", 0, 0, 0.0978], ["Cl", "18h", 0.1588, 0.8412, 0.237]], "relaxed_in": "r²SCAN+U (U = 2.3 eV on Co)", "starting_structure": "a guess, made by putting other elements into another crystal's structure, and relaxing or resizing it with learned potentials"}, "values": {"mean_charges_e": {"Na": 0.89, "Co": 1.28, "Cl": -0.7}, "charges_of_unlike_sites_e": {"Cl1": -0.66, "Cl2": -0.72}, "mean_basin_volumes_Å3": {"Na": 9.6, "Co": 10.7, "Cl": 29.2}}, "ground_state": {"method": "r²SCAN+U", "program": "our DFT code", "energy_above_hull_meV_per_atom": 12, "magnetic_order": "antiferromagnetic"}, "notes_on_the_results": {"notes": ["The basins leave out 3% of the cell, where the density is under 0.001 electrons per bohr³."]}, "run_times": {"this_property": ["Our DFT code, r²SCAN+U single point with Bader charges (26 atoms, 75 k-points, spin-polarised): 34 s on 16 vCPUs (Intel Xeon)."]}}